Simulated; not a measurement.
{"material": "amorphous SiO₂/largely crystalline HfO₂ with an oxide layer of 50% Ge and 50% Sr", "family": "dipole layers between amorphous silica and largely crystalline hafnia", "design": {"dopant": "Ge", "codopant": "Sr", "share": 50}, "added_cations_1e14_per_cm2": {"Ge": 3.63, "Sr": 3.63}, "method": "Learned potentials made this structure. NEP89 quenched the two films, and PET-MAD relaxed them, and then, with every mass set to 25 u, melted the middle of the stack at 5000 K, held it at 3200 K for 4.5 ps, cooled it to 1400 K in 9 ps and then to 100 K, and relaxed it. r²SCAN at 500 eV (PAW, Γ point, dipole correction) then relaxed it for up to 12 steps, towards 0.12 eV/Å. Atoms tagged 0 stayed where the potentials put them, and those tagged 2 moved as one body. The undoped stacks' and crystalline oxides' values were calculated beforehand in the DFT code, with the same PAW files. A threshold shift is the vacuum step of a blank, which is the same stack with a layer of HfO₂, less this stack's.", "check_against_measurements": "This method missed its check: for six elements, differences between mean shifts were 0.32 V off, where 0.25 was allowed and predicting no change gives 0.44. That supports a large change's direction, and not its size. The other quantities are unchecked. No measured shift was compared for Ge. Measured with Sr alone, in other stacks: the most negative of five caps of unknown dose (Kirsch et al., Applied Physics Letters, 2008), whose shifts were 0.25 to 0.6 V in size (Sivasubramani et al., VLSI Symposium 2007).", "limits": "There is no silicon channel, gate metal or fixed charge, and the layer was put at the interface by hand. The potentials have no explicit long-range electrostatics. PET-MAD's energies favour large dipoles more than r²SCAN's do, so it probably exaggerates differences between layers. The slab's free faces can set its gap. The melt's height is fixed by an assumed volume for each oxide, which the added thickness mostly repeats.", "note": "This is one small glass. Its step scatters from glass to glass by 0.6 to 1.2 V, depending on the layer, so only the mean of many is a prediction. A state's shares are as the DFT code divides it among the atoms, and another division would give other shares.", "zero_of_the_shifts": "The blank only adds HfO₂ to HfO₂, which should shift nothing, yet its vacuum step lies 0.26 ± 0.05 V from that of the stack with no layer, for an unknown cause. So the zero of these shifts is unsure by about that much, and those from the blank were mostly more negative than the measured ones.", "threshold_shift_of_all_cells_V": {"mean": -0.64, "standard_error": 0.074, "cells": 128, "mean_from_the_stack_with_no_layer": -0.375}, "r2SCAN": {"vacuum_step_hafnia_less_silica_eV": -0.657, "slab_gap_eV": 4.164, "highest_filled_state_shares": {"O": 0.94, "Si": 0.0, "Hf": 0.05, "Sr": 0.0, "Ge": 0.0}, "lowest_empty_state_shares": {"O": 0.62, "Si": 0.07, "Hf": 0.12, "Sr": 0.06, "Ge": 0.13}, "threshold_shift_V": -0.936, "largest_force_left_eV_per_angstrom": 0.728, "dopants": {"Ge": {"effective_coordination_number": 4.21, "oxygen_bond_angstrom": 1.778, "share_of_its_oxygens_on_Si": 0.12, "share_of_its_oxygens_on_Hf": 0.88}, "Sr": {"effective_coordination_number": 4.75, "oxygen_bond_angstrom": 2.518, "share_of_its_oxygens_on_Si": 0.55, "share_of_its_oxygens_on_Hf": 0.5}}, "Si_O_Si_bridges": 44, "oxygens_on_one_Si": 8, "O_O_bonds": 0}, "structure_from_the_learned_potentials": {"cell_angstrom": [10.5, 10.5, 29.0], "elements": "O O O Si O O Si O O Si Si Si O O Si Si O Si O Si O Si Si Si O O Si O Si O O O Si Si O O Si O O Si O O Si O O O O O O O O O O Si O Si Si O O Si O O O O O O O O Si O O O O O O O Hf Hf Hf Hf Hf Hf O Hf O Hf O O O O Hf O Hf O O O Hf O O Hf O O O O O O Hf Hf O O O O Hf Hf O O O O O O O O O O Hf O O O O O Hf Hf Hf Hf O Hf O Hf O O O O O Hf Sr O Ge O O O Sr Sr O Ge O Ge O O Sr O O Ge O O", "tags": "10010000100000111011110111110010001010000100001011110011000110000111010121122221211111121222112222112211111121212121211121222121221122221212122111111111111111111111", "positions_angstrom": [[10.421, 8.226, 12.237], [1.394, 6.51, 7.426], [8.62, 4.161, 5.169], [9.652, 7.501, 11.0], [8.257, 10.079, 8.708], [5.277, 7.773, 5.641], [3.845, 8.242, 6.208], [9.301, 0.424, 6.607], [5.706, 8.642, 9.761], [4.896, 7.31, 8.919], [1.675, 0.043, 8.794], [8.517, 4.153, 8.297], [9.757, 8.275, 7.34], [2.667, 0.768, 7.757], [7.217, 9.288, 9.886], [6.409, 1.503, 11.236], [4.983, 1.667, 11.957], [6.628, 7.547, 6.494], [4.286, 6.168, 9.828], [2.077, 0.41, 11.937], [3.878, 2.363, 9.777], [7.141, 3.323, 13.465], [4.367, 3.67, 6.212], [3.552, 8.298, 13.153], [0.416, 8.617, 15.022], [9.66, 3.542, 11.603], [8.562, 4.662, 11.332], [7.249, 4.522, 12.353], [2.022, 5.938, 6.044], [6.277, 7.185, 8.061], [8.317, 8.367, 10.61], [3.202, 4.806, 6.077], [3.911, 0.792, 6.747], [8.727, 9.536, 7.258], [6.411, 2.298, 9.789], [3.847, 7.892, 7.812], [0.558, 7.654, 13.666], [3.892, 2.138, 5.789], [4.679, 3.568, 7.801], [0.535, 7.675, 8.147], [0.061, 2.708, 6.338], [7.373, 1.997, 12.445], [7.195, 4.681, 5.839], [7.486, 8.92, 6.427], [1.434, 8.998, 8.39], [0.747, 5.16, 5.327], [8.023, 4.652, 18.882], [3.81, 9.864, 5.966], [0.001, 7.251, 9.63], [7.012, 0.048, 10.923], [4.515, 8.638, 14.405], [0.617, 0.447, 12.48], [7.202, 4.192, 7.377], [10.064, 4.243, 5.988], [9.105, 6.137, 11.612], [3.594, 5.827, 11.333], [5.148, 2.332, 8.729], [7.341, 6.294, 5.778], [0.371, 0.977, 8.593], [3.852, 2.721, 11.353], [2.126, 0.124, 10.319], [2.702, 7.331, 5.454], [9.688, 4.899, 7.44], [8.979, 2.593, 8.413], [5.714, 4.137, 5.361], [2.052, 5.606, 11.469], [4.214, 4.265, 11.68], [8.134, 4.691, 9.746], [9.943, 1.676, 7.462], [4.206, 7.145, 12.161], [5.21, 1.019, 7.743], [3.2, 9.866, 12.58], [9.99, 0.905, 23.831], [10.448, 6.222, 14.011], [1.083, 4.11, 17.977], [1.241, 3.298, 21.815], [2.993, 4.715, 22.296], [1.241, 2.053, 23.403], [8.247, 7.297, 23.406], [9.047, 2.463, 16.116], [6.493, 4.716, 22.296], [8.454, 2.889, 19.747], [5.509, 5.792, 15.516], [8.387, 8.444, 19.615], [10.112, 4.441, 20.149], [2.056, 2.765, 16.66], [10.132, 7.124, 19.617], [8.252, 8.547, 21.824], [4.904, 3.652, 17.454], [1.242, 5.826, 22.016], [9.994, 9.962, 22.309], [1.244, 8.547, 21.823], [3.097, 0.074, 18.113], [5.311, 6.625, 18.113], [9.997, 8.594, 23.786], [2.992, 8.596, 23.779], [8.242, 2.05, 23.401], [2.99, 3.348, 23.771], [0.474, 2.438, 15.628], [4.924, 7.624, 16.275], [9.991, 3.346, 23.776], [4.742, 0.577, 22.012], [10.014, 9.573, 20.209], [5.969, 4.759, 20.096], [6.639, 7.28, 20.152], [2.89, 7.171, 19.768], [4.64, 8.045, 19.703], [9.901, 5.471, 18.296], [4.744, 5.83, 22.008], [8.076, 1.954, 17.888], [6.49, 3.347, 23.767], [3.027, 3.962, 20.125], [2.99, 9.964, 22.305], [6.51, 0.645, 18.602], [2.997, 6.153, 23.824], [8.599, 0.502, 15.442], [8.244, 0.574, 22.017], [6.586, 2.146, 19.978], [8.387, 3.375, 14.444], [1.981, 1.734, 18.474], [2.992, 0.907, 23.827], [10.088, 1.861, 19.87], [1.24, 0.575, 22.018], [4.74, 3.304, 21.813], [6.492, 9.965, 22.305], [4.577, 1.263, 18.823], [6.494, 6.154, 23.824], [9.185, 4.38, 16.711], [8.248, 3.298, 21.815], [8.245, 5.827, 22.012], [1.154, 3.076, 19.749], [4.791, 3.245, 19.536], [4.741, 2.053, 23.397], [4.745, 7.3, 23.403], [9.993, 6.152, 23.829], [9.994, 4.713, 22.301], [1.477, 9.139, 17.809], [1.244, 7.298, 23.407], [3.213, 3.808, 15.325], [6.495, 8.596, 23.776], [2.957, 9.749, 20.078], [4.743, 8.552, 21.82], [6.49, 0.907, 23.825], [1.225, 8.338, 19.774], [8.48, 6.314, 15.448], [4.574, 9.069, 17.909], [6.778, 5.954, 18.953], [2.947, 7.417, 16.269], [6.1, 0.4, 16.538], [8.12, 6.9, 18.075], [4.663, 0.708, 14.582], [0.984, 4.223, 13.144], [0.209, 6.747, 16.958], [1.302, 7.97, 16.443], [3.026, 0.969, 16.278], [4.876, 4.188, 15.766], [6.92, 8.34, 15.737], [2.159, 7.615, 13.51], [9.544, 1.238, 11.044], [6.558, 9.795, 20.118], [5.784, 3.203, 14.419], [7.549, 9.895, 16.249], [2.563, 2.055, 12.096], [8.001, 9.672, 17.982]]}, "structure_after_r2SCAN": {"cell_angstrom": [10.5, 10.5, 29.0], "elements": "O O O Si O O Si O O Si Si Si O O Si Si O Si O Si O Si Si Si O O Si O Si O O O Si Si O O Si O O Si O O Si O O O O O O O O O O Si O Si Si O O Si O O O O O O O O Si O O O O O O O Hf Hf Hf Hf Hf Hf O Hf O Hf O O O O Hf O Hf O O O Hf O O Hf O O O O O O Hf Hf O O O O Hf Hf O O O O O O O O O O Hf O O O O O Hf Hf Hf Hf O Hf O Hf O O O O O Hf Sr O Ge O O O Sr Sr O Ge O Ge O O Sr O O Ge O O", "tags": "10010000100000111011110111110010001010000100001011110011000110000111010121122221211111121222112222112211111121212121211121222121221122221212122111111111111111111111", "positions_angstrom": [[10.256, 8.434, 12.11], [1.394, 6.51, 7.426], [8.62, 4.161, 5.169], [9.606, 7.489, 10.932], [8.257, 10.079, 8.708], [5.277, 7.773, 5.641], [3.845, 8.242, 6.208], [9.301, 0.424, 6.607], [5.657, 8.676, 9.727], [4.896, 7.31, 8.919], [1.675, 0.043, 8.794], [8.517, 4.153, 8.297], [9.757, 8.275, 7.34], [2.667, 0.768, 7.757], [7.206, 9.276, 9.835], [6.513, 1.492, 11.127], [5.096, 1.682, 11.856], [6.628, 7.547, 6.494], [4.345, 6.096, 9.745], [2.39, 0.33, 11.898], [3.88, 2.343, 9.751], [7.215, 3.342, 13.332], [4.367, 3.67, 6.212], [3.787, 8.329, 12.831], [0.721, 8.761, 14.769], [9.753, 3.442, 11.645], [8.718, 4.604, 11.307], [7.348, 4.542, 12.261], [2.022, 5.938, 6.044], [6.277, 7.185, 8.061], [8.197, 8.199, 10.506], [3.202, 4.806, 6.077], [3.911, 0.792, 6.747], [8.727, 9.536, 7.258], [6.456, 2.297, 9.71], [3.847, 7.892, 7.812], [0.741, 7.881, 13.379], [3.892, 2.138, 5.789], [4.679, 3.568, 7.801], [0.535, 7.675, 8.147], [0.061, 2.708, 6.338], [7.406, 1.989, 12.382], [7.195, 4.681, 5.839], [7.486, 8.92, 6.427], [1.434, 8.998, 8.39], [0.747, 5.16, 5.327], [8.265, 4.652, 18.441], [3.81, 9.864, 5.966], [0.002, 7.23, 9.608], [7.067, 0.003, 10.923], [4.647, 8.668, 14.149], [1.248, 0.153, 12.916], [7.202, 4.192, 7.377], [10.064, 4.243, 5.988], [9.267, 6.087, 11.616], [3.705, 5.773, 11.249], [5.148, 2.332, 8.729], [7.341, 6.294, 5.778], [0.371, 0.977, 8.593], [3.935, 2.716, 11.316], [2.056, 0.12, 10.335], [2.702, 7.331, 5.454], [9.688, 4.899, 7.44], [8.979, 2.593, 8.413], [5.714, 4.137, 5.361], [2.161, 5.602, 11.341], [4.329, 4.243, 11.633], [8.225, 4.719, 9.747], [9.943, 1.676, 7.462], [4.423, 7.014, 12.087], [5.21, 1.019, 7.743], [3.718, 9.868, 12.156], [10.25, 0.91, 23.427], [10.763, 6.41, 13.771], [1.326, 4.141, 17.592], [1.501, 3.303, 21.411], [3.253, 4.72, 21.892], [1.5, 2.058, 22.999], [8.506, 7.302, 23.002], [9.364, 2.486, 15.852], [6.752, 4.722, 21.892], [8.703, 2.908, 19.374], [5.724, 5.825, 15.159], [8.643, 8.448, 19.206], [10.341, 4.454, 19.757], [2.373, 2.819, 16.322], [10.405, 7.122, 19.215], [8.512, 8.552, 21.42], [4.793, 3.655, 17.026], [1.502, 5.831, 21.612], [10.253, 9.967, 21.905], [1.504, 8.552, 21.419], [3.352, 0.1, 17.742], [5.554, 6.635, 17.736], [10.256, 8.599, 23.381], [3.252, 8.601, 23.375], [8.502, 2.056, 22.997], [3.25, 3.353, 23.367], [0.764, 2.463, 15.257], [5.146, 7.651, 15.921], [10.251, 3.352, 23.372], [5.001, 0.582, 21.608], [10.264, 9.568, 19.791], [6.188, 4.75, 19.651], [6.912, 7.264, 19.769], [3.155, 7.18, 19.383], [4.895, 8.045, 19.32], [10.155, 5.478, 17.921], [5.004, 5.835, 21.604], [8.359, 1.942, 17.517], [6.749, 3.352, 23.363], [3.277, 4.007, 19.759], [3.25, 9.969, 21.901], [6.793, 0.649, 18.202], [3.257, 6.158, 23.42], [8.874, 0.49, 14.92], [8.504, 0.579, 21.613], [6.84, 2.143, 19.583], [8.5, 3.266, 14.244], [2.312, 1.783, 18.147], [3.251, 0.912, 23.423], [10.351, 1.892, 19.438], [1.5, 0.58, 21.614], [4.999, 3.309, 21.408], [6.751, 9.97, 21.9], [4.873, 1.268, 18.397], [6.753, 6.159, 23.419], [9.479, 4.401, 16.291], [8.508, 3.303, 21.411], [8.504, 5.832, 21.608], [1.413, 3.11, 19.366], [5.003, 3.221, 19.192], [5.0, 2.058, 22.993], [5.005, 7.305, 22.998], [10.252, 6.157, 23.424], [10.253, 4.718, 21.896], [1.765, 9.135, 17.444], [1.504, 7.304, 23.003], [3.281, 3.975, 14.876], [6.754, 8.601, 23.372], [3.224, 9.758, 19.683], [5.003, 8.557, 21.416], [6.749, 0.912, 23.421], [1.482, 8.345, 19.394], [8.721, 6.398, 15.12], [4.821, 9.084, 17.498], [7.025, 5.957, 18.55], [3.171, 7.319, 15.891], [6.404, 0.432, 16.132], [8.367, 6.91, 17.662], [4.878, 0.696, 14.274], [1.16, 4.328, 13.112], [0.405, 6.792, 16.582], [1.569, 7.958, 16.101], [3.283, 1.018, 15.929], [4.932, 4.294, 15.402], [7.158, 8.376, 15.298], [2.258, 7.921, 12.872], [9.644, 0.878, 12.348], [6.839, 9.777, 19.69], [5.861, 3.227, 14.228], [7.83, 9.913, 15.822], [2.69, 2.006, 12.057], [8.289, 9.679, 17.543]]}, "run_times": ["melt and quench of 2 cells with the learned potential PET-MAD, 64 runs (164 atoms): 3,518 to 6,139 s each on 4 vCPUs (AMD EPYC).", "r²SCAN relaxation, 128 runs (164 atoms): 112 to 991 s each on 16 vCPUs (AMD EPYC, Intel Xeon).", "HSE06 single point, 4 runs (164 atoms): 433 to 729 s each on 16 vCPUs (AMD EPYC, Intel Xeon)."]}